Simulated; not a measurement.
{"material": "amorphous SiO₂/largely crystalline HfO₂ with an oxide layer of 50% Sr and 50% Zr, at 10.9×10¹⁴ cations/cm²", "family": "thinner and thicker dipole layers between amorphous silica and largely crystalline hafnia", "design": {"dopant": "Zr", "codopant": "Sr", "share": 50, "cations": 12}, "added_cations_1e14_per_cm2": {"Sr": 5.44, "Zr": 5.44}, "method": "Learned potentials made this structure. NEP89 quenched the two films, and PET-MAD relaxed them, and then, with every mass set to 25 u, melted the middle of the stack at 5000 K, held it at 3200 K for 4.5 ps, cooled it to 1400 K in 9 ps and then to 100 K, and relaxed it. r²SCAN at 500 eV (PAW, Γ point, dipole correction) then relaxed it for up to 12 steps, towards 0.12 eV/Å. Atoms tagged 0 stayed where the potentials put them, and those tagged 2 moved as one body. The undoped stacks' and crystalline oxides' values were calculated beforehand in the DFT code, with the same PAW files. A threshold shift is the vacuum step of a blank, which is the same stack with a layer of HfO₂, less this stack's. The blank's layer has as many cations as this one. What HSE06 adds to the blank is taken from a blank with eight. No cell was tested for whether bonds still join the silica to the hafnia.", "check_against_measurements": "At this dose the method failed its check. With La, Al and Y, mean shifts from the blank were 0.37 V off, where predicting no shift gives 0.29, though the three came out in the measured order. From the stack with no layer, which wasn't the check's zero, they were 0.20 V off. The measured values were interpolated or scaled from other doses, and the other elements and quantities are unchecked at this one. Measured with Sr alone, in other stacks: the most negative of five caps of unknown dose (Kirsch et al., Applied Physics Letters, 2008), whose shifts were 0.25 to 0.6 V in size (Sivasubramani et al., VLSI Symposium 2007). No measured shift was compared for Zr.", "limits": "There is no silicon channel, gate metal or fixed charge, and the layer was put at the interface by hand. The potentials have no explicit long-range electrostatics. PET-MAD's energies favour large dipoles more than r²SCAN's do, so it probably exaggerates differences between layers. The slab's free faces can set its gap. The melt's height is fixed by an assumed volume for each oxide, which the added thickness mostly repeats.", "note": "This is one small glass. Its step scatters from glass to glass by 0.6 to 1.2 V, depending on the layer, so only the mean of many is a prediction. A state's shares are as the DFT code divides it among the atoms, and another division would give other shares.", "zero_of_the_shifts": "The blank only adds HfO₂ to HfO₂, which should shift nothing, yet its vacuum step lies 0.41 ± 0.05 V from that of the stack with no layer, for an unknown cause. So the zero of these shifts is unsure by about that much, and those from the blank were mostly more negative than the measured ones.", "threshold_shift_of_all_cells_V": {"mean": -0.906, "standard_error": 0.074, "cells": 127, "mean_from_the_stack_with_no_layer": -0.501}, "r2SCAN": {"vacuum_step_hafnia_less_silica_eV": -1.146, "slab_gap_eV": 3.955, "highest_filled_state_shares": {"Si": 0.0, "O": 0.95, "Hf": 0.04, "Sr": 0.0, "Zr": 0.0}, "lowest_empty_state_shares": {"Si": 0.0, "O": 0.41, "Hf": 0.58, "Sr": 0.0, "Zr": 0.01}, "threshold_shift_V": -0.79, "largest_force_left_eV_per_angstrom": 0.113, "dopants": {"Sr": {"effective_coordination_number": 5.89, "oxygen_bond_angstrom": 2.557, "share_of_its_oxygens_on_Si": 0.45, "share_of_its_oxygens_on_Hf": 0.55}, "Zr": {"effective_coordination_number": 5.43, "oxygen_bond_angstrom": 2.087, "share_of_its_oxygens_on_Si": 0.58, "share_of_its_oxygens_on_Hf": 0.42}}, "Si_O_Si_bridges": 39, "oxygens_on_one_Si": 19, "O_O_bonds": 0}, "structure_from_the_learned_potentials": {"cell_angstrom": [10.5, 10.5, 31.0], "elements": "Si O Si Si Si O O Si O O Si O O O O O Si O Si O O O O Si O Si Si O O O O Si O O O Si Si Si O O O Si Si Si Si O Si O O O O O O Si O O Si O O O O O O O O O Si O O Si O O Hf Hf O O O O Hf O Hf O O O O O O O Hf O O O O Hf Hf O O O Hf Hf O O Hf Hf O O O Hf O O O O O O O Hf Hf O Hf O O O O O O O O Hf O Hf O Hf Hf O O Hf O Hf O Hf O Hf Hf O Sr Sr O Zr O Sr Sr O O O Sr Sr Zr O Zr O O O O Zr O Zr O O O Zr O O O O", "tags": "000101000001100001110101011000110100001110110110101011000011010011101011212221211122111211212222122122212211221122212211112211121211211221221111111111111111111111111111111111", "positions_angstrom": [[4.517, 4.554, 6.409], [3.075, 4.313, 7.103], [4.161, 9.939, 6.427], [8.145, 6.388, 15.818], [8.043, 7.101, 6.492], [1.411, 10.459, 14.972], [4.951, 3.144, 5.753], [3.866, 0.668, 8.907], [1.1, 3.578, 8.77], [8.564, 9.489, 8.858], [5.426, 1.963, 6.77], [9.121, 0.763, 10.949], [5.389, 9.541, 12.389], [9.339, 2.092, 8.498], [1.422, 2.11, 6.662], [8.844, 5.83, 5.896], [1.598, 0.598, 7.243], [1.102, 8.388, 16.613], [8.922, 2.325, 11.467], [8.387, 8.833, 11.477], [9.036, 8.365, 6.554], [5.184, 4.157, 11.54], [6.899, 2.22, 7.336], [3.549, 4.904, 17.461], [2.257, 0.732, 8.721], [5.077, 5.772, 11.328], [8.216, 9.999, 10.357], [7.51, 6.721, 7.99], [4.508, 1.939, 8.124], [8.569, 0.456, 6.601], [1.562, 6.468, 13.744], [5.457, 0.316, 11.381], [5.689, 4.797, 7.516], [7.956, 4.763, 15.907], [2.621, 10.382, 6.207], [6.006, 6.187, 8.289], [9.541, 4.578, 6.611], [8.461, 1.982, 7.116], [3.518, 6.018, 11.781], [5.534, 6.083, 9.813], [4.163, 0.535, 10.47], [9.264, 9.726, 7.391], [6.261, 3.111, 12.096], [3.098, 6.708, 13.204], [1.624, 3.633, 7.216], [6.684, 3.605, 13.566], [2.142, 9.512, 16.105], [5.227, 0.574, 5.955], [8.198, 9.881, 16.955], [0.638, 4.596, 6.352], [2.367, 2.348, 14.662], [5.017, 7.252, 7.568], [3.256, 8.304, 12.896], [2.322, 0.922, 13.891], [9.304, 4.631, 8.245], [4.519, 5.859, 5.418], [5.155, 7.275, 5.941], [0.322, 10.137, 7.435], [6.982, 7.155, 16.768], [6.691, 0.043, 10.373], [6.736, 7.377, 5.557], [3.024, 3.459, 17.01], [4.384, 8.617, 5.52], [4.37, 9.854, 8.066], [9.606, 6.714, 16.443], [9.922, 3.359, 10.727], [4.269, 9.231, 13.748], [8.979, 3.137, 6.094], [0.606, 4.501, 16.17], [10.008, 3.449, 9.13], [7.467, 2.905, 11.051], [3.855, 0.293, 14.003], [3.758, 2.858, 24.061], [1.597, 4.915, 21.428], [9.001, 1.447, 23.576], [3.76, 1.486, 25.536], [2.011, 3.976, 23.759], [5.713, 3.764, 20.195], [0.259, 2.861, 24.057], [7.166, 2.796, 22.033], [5.658, 8.99, 21.448], [9.23, 1.657, 20.555], [5.506, 1.447, 23.575], [3.756, 6.745, 25.507], [8.743, 9.712, 19.564], [10.183, 8.31, 21.726], [6.961, 0.187, 21.509], [2.013, 9.232, 23.747], [5.381, 4.944, 21.709], [5.886, 9.152, 19.484], [7.258, 4.306, 25.58], [0.346, 3.106, 21.94], [3.755, 4.303, 25.582], [0.261, 8.116, 24.028], [5.506, 5.454, 25.145], [9.007, 3.973, 23.765], [4.99, 5.218, 16.695], [3.764, 9.542, 25.566], [9.011, 0.191, 25.153], [3.538, 7.008, 19.967], [5.506, 3.974, 23.77], [0.26, 4.306, 25.574], [7.261, 8.112, 24.032], [4.246, 10.227, 18.561], [0.258, 6.746, 25.499], [5.504, 6.701, 23.553], [5.363, 1.245, 19.098], [8.79, 6.876, 21.31], [5.516, 9.23, 23.75], [2.01, 6.705, 23.549], [3.34, 8.686, 15.34], [7.493, 5.32, 21.607], [7.256, 1.488, 25.537], [0.262, 9.543, 25.566], [0.26, 1.487, 25.527], [8.954, 10.32, 21.5], [3.762, 8.113, 24.029], [7.256, 6.746, 25.508], [8.813, 3.64, 21.226], [4.07, 3.03, 22.011], [6.925, 1.806, 15.749], [8.603, 3.877, 19.268], [9.002, 6.702, 23.55], [7.265, 9.542, 25.571], [10.086, 5.365, 21.21], [4.197, 7.739, 18.053], [8.498, 7.088, 19.256], [2.01, 5.454, 25.138], [5.506, 6.797, 20.611], [7.256, 2.859, 24.062], [0.59, 0.124, 21.233], [6.836, 10.316, 15.624], [9.008, 5.453, 25.14], [1.544, 6.56, 20.035], [1.533, 3.844, 19.812], [5.513, 0.191, 25.154], [2.014, 1.449, 23.574], [0.903, 1.954, 20.144], [9.011, 9.231, 23.748], [2.014, 0.192, 25.152], [7.446, 8.26, 21.981], [2.535, 10.081, 21.487], [7.465, 8.662, 18.382], [3.704, 8.296, 21.932], [4.485, 3.689, 14.793], [8.472, 1.599, 18.221], [3.804, 5.246, 18.973], [4.743, 7.329, 16.231], [2.843, 9.045, 19.747], [10.069, 10.33, 13.157], [10.398, 5.222, 18.553], [1.593, 0.81, 12.524], [3.468, 5.592, 21.583], [5.597, 1.644, 12.298], [6.611, 5.213, 18.642], [0.5, 8.713, 19.128], [5.521, 1.868, 21.09], [8.058, 6.948, 14.305], [1.172, 2.6, 16.395], [7.851, 9.841, 14.003], [2.721, 0.022, 17.214], [9.767, 2.128, 15.753], [2.642, 1.033, 20.013], [8.249, 3.023, 14.852], [5.526, 9.622, 16.985], [1.005, 6.433, 15.664], [0.443, 1.909, 18.184], [2.627, 6.094, 16.757], [5.615, 8.621, 14.565], [7.142, 8.157, 12.994], [4.429, 0.143, 21.551], [6.07, 6.664, 12.224], [4.088, 6.197, 14.39], [9.098, 2.296, 13.064]]}, "structure_after_r2SCAN": {"cell_angstrom": [10.5, 10.5, 31.0], "elements": "Si O Si Si Si O O Si O O Si O O O O O Si O Si O O O O Si O Si Si O O O O Si O O O Si Si Si O O O Si Si Si Si O Si O O O O O O Si O O Si O O O O O O O O O Si O O Si O O Hf Hf O O O O Hf O Hf O O O O O O O Hf O O O O Hf Hf O O O Hf Hf O O Hf Hf O O O Hf O O O O O O O Hf Hf O Hf O O O O O O O O Hf O Hf O Hf Hf O O Hf O Hf O Hf O Hf Hf O Sr Sr O Zr O Sr Sr O O O Sr Sr Zr O Zr O O O O Zr O Zr O O O Zr O O O O", "tags": "000101000001100001110101011000110100001110110110101011000011010011101011212221211122111211212222122122212211221122212211112211121211211221221111111111111111111111111111111111", "positions_angstrom": [[4.517, 4.554, 6.409], [3.075, 4.313, 7.103], [4.161, 9.939, 6.427], [8.372, 6.351, 15.833], [8.043, 7.101, 6.492], [1.632, 10.477, 15.116], [4.951, 3.144, 5.753], [3.866, 0.668, 8.907], [1.1, 3.578, 8.77], [8.564, 9.489, 8.858], [5.426, 1.963, 6.77], [9.221, 0.74, 10.943], [5.522, 9.572, 12.435], [9.339, 2.092, 8.498], [1.422, 2.11, 6.662], [8.844, 5.83, 5.896], [1.598, 0.598, 7.243], [1.359, 8.364, 16.722], [9.024, 2.289, 11.497], [8.459, 8.83, 11.471], [9.036, 8.365, 6.554], [5.322, 4.194, 11.614], [6.899, 2.22, 7.336], [3.824, 4.883, 17.52], [2.257, 0.732, 8.721], [5.187, 5.798, 11.36], [8.267, 10.003, 10.369], [7.51, 6.721, 7.99], [4.508, 1.939, 8.124], [8.569, 0.456, 6.601], [1.724, 6.496, 13.819], [5.506, 0.319, 11.388], [5.689, 4.797, 7.516], [8.179, 4.728, 15.907], [2.621, 10.382, 6.207], [6.006, 6.187, 8.289], [9.541, 4.578, 6.611], [8.461, 1.982, 7.116], [3.641, 6.065, 11.828], [5.564, 6.076, 9.817], [4.207, 0.486, 10.459], [9.264, 9.726, 7.391], [6.359, 3.095, 12.141], [3.254, 6.738, 13.269], [1.624, 3.633, 7.216], [6.824, 3.509, 13.622], [2.388, 9.501, 16.216], [5.227, 0.574, 5.955], [8.474, 9.813, 17.02], [0.638, 4.596, 6.352], [2.554, 2.364, 14.716], [5.017, 7.252, 7.568], [3.415, 8.337, 12.983], [2.518, 0.915, 13.994], [9.304, 4.631, 8.245], [4.519, 5.859, 5.418], [5.155, 7.275, 5.941], [0.322, 10.137, 7.435], [7.244, 7.108, 16.822], [6.758, 0.083, 10.391], [6.736, 7.377, 5.557], [3.281, 3.448, 17.049], [4.384, 8.617, 5.52], [4.37, 9.854, 8.066], [9.833, 6.699, 16.448], [9.981, 3.343, 10.727], [4.454, 9.245, 13.832], [8.979, 3.137, 6.094], [0.872, 4.507, 16.294], [10.008, 3.449, 9.13], [7.563, 2.864, 11.102], [4.052, 0.306, 14.114], [4.132, 2.701, 24.142], [1.958, 4.768, 21.501], [9.375, 1.29, 23.657], [4.134, 1.329, 25.617], [2.385, 3.819, 23.84], [6.078, 3.637, 20.261], [0.633, 2.705, 24.138], [7.528, 2.67, 22.11], [6.036, 8.868, 21.525], [9.59, 1.54, 20.625], [5.88, 1.291, 23.656], [4.13, 6.589, 25.588], [9.097, 9.603, 19.631], [10.524, 8.184, 21.785], [7.335, 0.061, 21.571], [2.387, 9.076, 23.828], [5.746, 4.791, 21.793], [6.245, 9.008, 19.553], [7.632, 4.15, 25.661], [0.728, 2.963, 22.014], [4.129, 4.147, 25.663], [0.636, 7.959, 24.109], [5.88, 5.297, 25.226], [9.381, 3.816, 23.846], [5.242, 5.207, 16.716], [4.138, 9.385, 25.647], [9.385, 0.035, 25.234], [3.885, 6.897, 20.078], [5.88, 3.817, 23.85], [0.634, 4.15, 25.655], [7.635, 7.956, 24.113], [4.571, 10.097, 18.666], [0.632, 6.589, 25.58], [5.878, 6.544, 23.634], [5.755, 1.087, 19.166], [9.138, 6.733, 21.391], [5.89, 9.074, 23.831], [2.385, 6.549, 23.63], [3.571, 8.686, 15.417], [7.855, 5.184, 21.702], [7.63, 1.331, 25.618], [0.637, 9.387, 25.647], [0.634, 1.33, 25.608], [9.329, 10.193, 21.59], [4.136, 7.957, 24.11], [7.63, 6.59, 25.589], [9.171, 3.509, 21.299], [4.458, 2.889, 22.091], [7.189, 1.714, 15.823], [8.938, 3.784, 19.348], [9.376, 6.546, 23.631], [7.639, 9.386, 25.652], [10.44, 5.232, 21.294], [4.497, 7.68, 18.152], [8.848, 6.967, 19.328], [2.384, 5.297, 25.219], [5.861, 6.654, 20.684], [7.63, 2.703, 24.144], [0.947, 0.0, 21.305], [7.101, 10.237, 15.706], [9.382, 5.297, 25.221], [1.897, 6.436, 20.143], [1.862, 3.726, 19.864], [5.887, 0.035, 25.235], [2.388, 1.293, 23.655], [1.257, 1.833, 20.188], [9.385, 9.074, 23.829], [2.388, 0.035, 25.232], [7.813, 8.127, 22.066], [2.898, 9.976, 21.606], [7.832, 8.556, 18.462], [4.079, 8.173, 22.019], [4.642, 3.735, 14.812], [8.78, 1.504, 18.298], [4.155, 5.154, 19.035], [4.988, 7.324, 16.314], [3.173, 8.93, 19.866], [10.284, 10.256, 13.108], [10.707, 5.165, 18.653], [1.796, 0.781, 12.624], [3.826, 5.444, 21.662], [5.602, 1.671, 12.269], [6.897, 5.122, 18.696], [0.858, 8.596, 19.253], [5.898, 1.731, 21.144], [8.227, 6.914, 14.322], [1.414, 2.593, 16.464], [8.099, 9.785, 14.06], [3.026, -0.064, 17.35], [10.003, 2.185, 15.816], [2.999, 0.92, 20.113], [8.444, 2.965, 14.893], [5.781, 9.517, 17.028], [1.258, 6.426, 15.761], [0.766, 1.782, 18.23], [2.889, 6.092, 16.869], [5.82, 8.615, 14.594], [7.297, 8.143, 13.038], [4.799, 0.018, 21.599], [6.211, 6.689, 12.216], [4.261, 6.214, 14.432], [9.261, 2.228, 13.084]]}, "run_times": ["melt and quench of 2 cells with the learned potential PET-MAD, 64 runs (174 atoms): 2,868 to 5,263 s each on 4 vCPUs (AMD EPYC, Intel Xeon).", "r²SCAN relaxation, 127 runs (174 atoms): 126 to 1,047 s each on 16 vCPUs (AMD EPYC, Intel Xeon).", "HSE06 single point, 4 runs (174 atoms): 421 to 773 s each on 16 vCPUs (AMD EPYC)."]}